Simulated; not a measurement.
{"formula": "PrZn3P3", "space_group": "P6_3/mmc", "property": "Bader charges", "method": {"name": "r²SCAN, with Bader's analysis of the density", "program": "our DFT code", "known_error": "In our tests on ten compounds of lanthanides with 4f in the core, our DFT code's charge on the lanthanide was 0.03 to 0.08 e higher than VASP's, and no other element's differed by more."}, "notes": ["Sites are numbered by element in the order of the structure's list, and are given only where an element's atoms differ by 0.05 e or more.", "A Bader charge is not an oxidation state: in a salt it's usually smaller, and in an alloy it also counts how the atoms share the space.", "Our own script averages the atoms' charges, and gives any maximum of the density on a bond between two like atoms of a non-metal or metalloid to those atoms.", "The remaining notes are on the crystal's structure and ground state.", "Pr is calculated as trivalent, with its 4f electrons held in the core, so their moment and levels are left out. Its PAW file is pslibrary's, regenerated with an added f projector that was set by agreement with VASP."], "caution": "The crystal's structure or ground state is in some doubt; see the notes after the results.", "structure": {"cell": {"a": 4.032, "c": 20.11}, "sites": [["Pr", "2a", 0, 0, 0], ["Zn", "2c", "1/3", "2/3", 0.25], ["Zn", "4f", "1/3", "2/3", 0.6308], ["P", "2d", "1/3", "2/3", 0.75], ["P", "4f", "1/3", "2/3", 0.0895]], "relaxed_in": "r²SCAN", "starting_structure": "a measured one from the Crystallography Open Database"}, "values": {"mean_charges_e": {"Pr": 1.72, "Zn": 0.66, "P": -1.23}, "charges_of_unlike_sites_e": {"P1": -0.98, "P2": -1.36}, "mean_basin_volumes_Å3": {"Pr": 19.7, "Zn": 14.7, "P": 26.0}}, "ground_state": {"method": "r²SCAN", "program": "our DFT code", "energy_above_hull_meV_per_atom": 0, "magnetic_order_without_4f_moments": "none"}, "notes_on_the_results": {"notes": ["The remaining notes are on the crystal's structure and ground state.", "In r²SCAN, a gap as narrow as this crystal's is often half the real one, or less."]}, "run_times": {"this_property": ["Our DFT code, r²SCAN single point with Bader charges (14 atoms, 162 k-points): 20 s on 4 vCPUs (AMD EPYC)."]}}